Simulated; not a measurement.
{"formula": "Co2Rh9Ir", "space_group": "P4/mmm", "property": "electric field gradients and quadrupole couplings", "method": {"name": "r²SCAN", "program": "dft", "known_error": "These runs use the DFT code's usual PAW data, as the ground state did."}, "notes": ["The gradients are for atoms at rest. Vzz is the tensor's principal value of largest size. A coupling is the size of eQVzz/h, for the isotope's tabulated quadrupole moment Q (Stone, IAEA, INDC(NDS)-0833, 2021). A site's number counts its element's sites in the structure's order.", "Spin–orbit coupling is left out, which can move the gradients at and beside Ir. In our tests it moved some heavy elements' by next to nothing, and Bi's in Bi₂Se₃ by over half.", "The gradients are those of the magnetic state, whose order, uneven filling of the orbitals or slight distortion can give a site a gradient or an asymmetry that the structure's symmetry forbids. Where it makes a site's atoms differ, the largest is given. An NQR line leaves out the hyperfine field of that order, which would split it.", "The remaining notes are on the crystal's structure and ground state.", "r²SCAN puts the magnetic metals Cr, Fe and Co too low in energy beside many of their compounds, so one that has been made can seem unstable, most of all where that element is among its competing phases.", "r²SCAN can give a metal moments that are too large, or that the real one lacks, and can choose the wrong order."], "caution": "Some of these results are doubtful; see the notes after them.", "values": {"sites": {"Co": {"Vzz_1e21_V_per_m2": 4.62, "asymmetry": 0.0, "isotope": "59Co", "quadrupole_coupling_size_MHz": 46.9, "highest_NQR_line_MHz": 10.1}, "Rh1": {"Vzz_1e21_V_per_m2": null}, "Rh2": {"Vzz_1e21_V_per_m2": 0.26, "asymmetry": 0.89}, "Rh3": {"Vzz_1e21_V_per_m2": 0.36, "asymmetry": 0.0}, "Rh4": {"Vzz_1e21_V_per_m2": -0.41, "asymmetry": 0.54}, "Ir": {"Vzz_1e21_V_per_m2": -1.97, "asymmetry": 0.0, "Vzz_axis": "along c", "isotope": "191Ir", "quadrupole_coupling_size_MHz": 38.9, "highest_NQR_line_MHz": 19.4}}}, "structure": {"cell": {"a": 3.79, "c": 11.238}, "sites": [["Co", "2g", 0, 0, 0.3379], ["Rh", "1c", 0.5, 0.5, 0], ["Rh", "2e", 0, 0.5, 0.5], ["Rh", "2h", 0.5, 0.5, 0.3339], ["Rh", "4i", 0, 0.5, 0.1697], ["Ir", "1a", 0, 0, 0]], "relaxed_in": "r²SCAN", "starting_structure": "a calculated one from the Alexandria database"}, "ground_state": {"method": "r²SCAN", "program": "dft", "energy_above_hull_meV_per_atom": 32, "magnetic_order": "antiferromagnetic"}, "notes_on_the_results": {"notes": ["In 10²¹ V/m², Vzz comes out as −0.24 (asymmetry 0.00) at Rh1. That isn't given as a value, since it changes much with the k-points.", "At Ir, a coarser mesh of k-points changes the gradient by 11%.", "By Löwdin's projections in the DFT code, Ir's d orbitals hold 7.82 electrons, and dxy + dx²−y² − (dxz + dyz)/2 − dz² is −0.01, with z along the axis of Vzz. These counts move charge from anions to cations, so they compare only between sites with like neighbours, and to about 0.03 electron. A positive imbalance makes Vzz more positive, but uneven p orbitals, which aren't counted, often outweigh it.", "The gradient at Ir is less sure than the known error says.", "At Co, Rh2, Rh3 and Rh4, a coarser mesh of k-points may change the gradient by up to a quarter, or by 0.04 × 10²¹ V/m² where it is small.", "Where the asymmetry is near 1, Vzz's sign and axis say little."]}, "run_times": {"this_property": ["r²SCAN single point with electric field gradients (24 atoms, 576 k-points, spin-polarised): 1.7 min on 16 vCPUs (Intel Xeon).", "r²SCAN single point with electric field gradients on a coarser k-mesh as a check (24 atoms, 324 k-points, spin-polarised): 2.5 min on 16 vCPUs (Intel Xeon).", "r²SCAN single point (24 atoms, 324 k-points, spin-polarised): 3.1 min on 16 vCPUs (Intel Xeon).", "Together these used 1.9 vCPU-hours."]}}